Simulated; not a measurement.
{"formula": "Nb12IrGa3", "space_group": "Pmmm", "property": "relaxed structure and formation energy", "method": {"name": "r²SCAN", "program": "dft", "known_error": "On alloys and other crystals with few anions or none in our tests, it missed measured formation enthalpies by 0.05 eV per atom and volumes by 1.5% on average. Its competing phases and elements may have used any of our builds. Put on one zero, their energies agreed within 0.13 meV per atom in nine of ten, but about one magnetic run in fifty ended in another state."}, "notes": ["A learned potential took the relaxation's first steps, and DFT finished it. No distortion of lower symmetry was looked for, except any that an order of spins or orbitals brings, so the crystal may be unstable against one.", "The values with spin–orbit coupling rest on a further run, with no atom moved. All the others leave it out.", "The hull is built from a list of measured and predicted phases of these elements, in the same method. Most of those were relaxed by a learned potential and then loosely by DFT, which in a few left the potential's cell as it was.", "In our tests the cohesive energies of 22 transition metals missed by 0.4 eV per atom on average, and a compound carries its elements' errors in proportion.", "The states at the Fermi level are averaged over about 0.1 eV.", "A label such as Nb1 counts that element's sites, in the structure's order.", "The formation energy is relative to bcc Nb, fcc Ir and α-Ga.", "Our list of phases has no other structure of this formula, so none was compared."], "structure": {"cell": {"a": 5.154, "b": 5.143, "c": 10.349}, "sites": [["Nb", "2m", 0, 0.254, 0], ["Nb", "2n", 0, 0.2475, 0.5], ["Nb", "2s", 0.5, 0, 0.1189], ["Nb", "2s", 0.5, 0, 0.3705], ["Nb", "4x", 0.2537, 0.5, 0.248], ["Ir", "1f", 0.5, 0.5, 0], ["Ga", "1h", 0.5, 0.5, 0.5], ["Ga", "2q", 0, 0, 0.2522]], "relaxed_in": "r²SCAN", "before_relaxation": {"source": "a calculated one from the Alexandria database", "space_group": "Pmmm", "cell": {"a": 5.188, "b": 5.196, "c": 10.385}, "sites": [["Nb", "2m", 0, 0.2534, 0], ["Nb", "2n", 0, 0.2473, 0.5], ["Nb", "2s", 0.5, 0, 0.1208], ["Nb", "2s", 0.5, 0, 0.3717], ["Nb", "4x", 0.2526, 0.5, 0.2475], ["Ir", "1f", 0.5, 0.5, 0], ["Ga", "1h", 0.5, 0.5, 0.5], ["Ga", "2q", 0, 0, 0.2528]]}}, "values": {"formation_energy_eV_per_atom": -0.317, "energy_above_hull_meV_per_atom": 17, "cohesive_energy_eV_per_atom": 6.12, "band_gap_eV": 0.0, "states_at_fermi_level_per_eV_per_atom": 0.96, "unenhanced_sommerfeld_coefficient_mJ_per_K2_per_mol_of_atoms": 2.27, "density_g_per_cm3": 9.18, "volume_Å3_per_atom": 17.15, "magnetic_order": "none", "formation_energy_with_spin_orbit_eV_per_atom": -0.32, "band_gap_with_spin_orbit_eV": 0.0, "states_at_fermi_level_with_spin_orbit_per_eV_per_atom": 0.97, "dimensions_of_bonding": 3, "is_polar": false, "nearest_neighbours_Å": {"Nb–Nb": 2.46, "Nb–Ga": 2.85, "Nb–Ir": 2.85}, "neighbours": {"Nb1 and Nb3": "10 Nb (2 at 2.46 to 2.61 and 8 at 3.14 to 3.16 Å), 2 Ir at 2.85 to 2.87 Å and 2 Ga at 2.92 Å", "Nb2 and Nb4": "10 Nb (2 at 2.55 to 2.68 and 8 at 3.14 to 3.19 Å) and 4 Ga at 2.85 to 2.90 Å", "Nb5": "10 Nb (2 at 2.54 to 2.61 and 8 at 3.14 to 3.19 Å), 1 Ir at 2.86 Å and 3 Ga (2 at 2.89 and 1 at 2.90 Å)", "Ir": "12 Nb (4 at 2.85, 4 at 2.86 and 4 at 2.87 Å) [icosahedron]", "Ga1 and Ga2": "12 Nb at 2.85 to 2.92 Å [icosahedron]"}, "lowest_mixture_of_other_formulas": [{"formula": "Nb3Ga2", "space_group": "P4/mbm", "share_of_atoms": 0.469, "formation_energy_eV_per_atom": -0.449, "structure_is_from": "the Materials Project"}, {"formula": "Nb15Ir", "space_group": "Pm-3m", "share_of_atoms": 0.375, "formation_energy_eV_per_atom": -0.126, "structure_is_from": "our own calculations"}, {"formula": "Nb3Ir", "space_group": "Pm-3n", "share_of_atoms": 0.156, "formation_energy_eV_per_atom": -0.487, "structure_is_from": "the Materials Project"}], "energy_above_that_mixture_meV_per_atom": 17}, "notes_on_the_results": {"notes": ["No lower state came from starting with parallel or opposed spins."]}, "run_times": {"relaxation_and_ground_state": ["The learned potential PET-MAD, first guess at the structure, which DFT may not use (16 atoms): 15 s on 4 vCPUs (AMD EPYC).", "r²SCAN single point, 2 runs (16 atoms): 12 s (144 k-points, light settings) and 27 s (48 k-points, spin-polarised) on 4 vCPUs (AMD EPYC).", "r²SCAN single point, 19 runs (16 atoms): from 9 s to 27 s (both of those: 144 k-points, spin-polarised, light settings) on 16 vCPUs, summing to 4.6 min.", "r²SCAN relaxation (16 atoms, 144 k-points, 7 steps): 19 s on 16 vCPUs (AMD EPYC).", "r²SCAN single point with band energies (16 atoms, 180 k-points, bands at 170 k-points): 17 s on 16 vCPUs (AMD EPYC).", "r²SCAN single point with density of states (16 atoms, 64 k-points, 512-point k-mesh for the density of states): 10 s on 16 vCPUs (AMD EPYC).", "r²SCAN+SOC single point with density of states (16 atoms, 64 k-points, 512-point k-mesh for the density of states): 75 s on 16 vCPUs (AMD EPYC).", "Together these used 1.8 vCPU-hours."]}}